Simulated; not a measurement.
{"fragment": "CO", "formula": "CO", "covered_by": "Si*, 21 in the cell, or 13.7 a nm²", "face": "NbSi₂(10-12)", "about": "Part of a network of reactions for the thermal atomic layer deposition of NbSi2 on itself. The slab was cut from the crystal at rev-vdW-DF2's lattice (a = 4.810, c = 6.607 Å), and is 7.6 Å thick, with its lowest 52% of atoms held and Si outermost. In rev-vdW-DF2 it had the lowest surface energy, by only 1 to 3%, of 24 endings of 6 low-index faces that aren't polar, each in its smallest cell, at chemical potentials midway between those of the film's equilibria with its two neighbouring solids. In rev-vdW-DF2's tests of this slab with Cl, CO and an adatom, a finer k-mesh than the energies' moved an energy of adsorption by up to 0.006 eV (0.5%), a wider cell (where the site was the same) by 0.01 eV (1.0%), and more held layers by 0.03 eV (2.5%), where the percentages are of those energies' mean size.", "method": "Plane-wave PAW DFT in our DFT code. rev-vdW-DF2 made the structures and vibrations, from starts that learned potentials proposed, and r²SCAN+rVV10, optB88-vdW and RPBE are single points on those structures. optB88-vdW is close kin to rev-vdW-DF2, so their agreement shows little. RPBE has no dispersion, so it binds large fragments too weakly, to the slab and to each other. A star marks what is adsorbed. Energies are electronic, with no zero-point energy unless they say so. PET-MAD ran with D3 dispersion. The slab is Nb27Si60, with its lowest 45 atoms held, in a cell of 1.53 nm² by 25 Å, with a dipole correction. Its k-mesh is 2×2 shifted for structures and 3×3 shifted for energies, which are extrapolated from a Gaussian smearing of 0.2 eV. Each energy had a search for lower electronic states. rev-vdW-DF2's also tested for a magnet, and the other methods have spin only where it found one. In a bond or a structure the slab's atoms are marked (s) and the layer's (l), and z is from the slab's highest atom under the layer alone. Atoms count as bonded within 1.22 times the sum of their covalent radii plus 0.1 Å, and hollows of different stacking aren't told apart. Wavenumbers are with the slab held still, so by the reduced mass the stretch of a bond to one of its atoms is too low, by up to about half where that atom is much the lighter. The layer is held still too, so the stretch of a heavy atom's bond to one of its light atoms can be several times too low. The layer serves as the surface. Its atoms stay near their places in the lowest arrangement found in which all touch the slab, and none of the slab's moves by over about 1.8 Å. Each energy is taken against that layer alone. Whatever the equation names is added to the whole layer. Whether such a layer would form, or last at a process's temperature, isn't tested here.", "the_layer_alone_in_rev-vdW-DF2": {"copies_by_their_bonds": {"Si to 1 Nb and 1 Si": 9, "Si to 1 Si": 4, "Si to 2 Nb and 2 Si": 2, "Si to 1 Nb and 3 Si": 2, "Si to 1 Nb and 2 Si": 2, "Si to 2 Nb and 1 Si": 1, "Si to 2 Si": 1}, "contacts_of_bonding_length_between_copies": {"Si–Si": 29}}, "known_errors": ["Against 9 binding energies of H, O and small molecules on Ru, Rh and Ir, derived from measurements, the mean absolute error was 0.33 eV (29% of the mean size) in rev-vdW-DF2, 0.49 (43%) in r²SCAN+rVV10, 0.33 (29%) in optB88-vdW and 0.29 (25%) in RPBE. In rev-vdW-DF2, all of them were too strong. RPBE's error is mostly that of NH₃ and two alkanes, which it binds too weakly or not at all. In rev-vdW-DF2, 7 differences between them of over 0.2 eV (0.61 on average) were 25% off, and 100% had the right sign. So rev-vdW-DF2 missed our pass mark (0.2 eV and 25%, with differences under 50% off and 85% right in sign). Trends between faces are barely tested. No measured case had a halogen, a precursor or a large ligand, or was on Mo or a compound.", "That check is of clean faces. Among spectators only two values were checked, water's binding among O on Ru and CO's barrier to burning among O on Rh (with 0.44 of a layer, against the measured 0.5), and the mean absolute error was 0.18 eV (20% of the mean size) in rev-vdW-DF2, 0.33 (37%) in r²SCAN+rVV10, 0.18 (21%) in optB88-vdW and 0.27 (30%) in RPBE. These are too few for a pass.", "A lower arrangement may exist. A fragment that is no step's reactant has seldom had such a start.", "Of 161 random states and tops on covered faces, a search twice as long from another seed found one lower by over 0.1 eV for 29 (18%), by 1.12 eV at most, and only a higher one for 25. It found one for 1 of the 2 that had none.", "In 14 random cases with no spin in the narrower cells, VASP's r²SCAN+rVV10 gave the saddles' heights over their two ends within 0.008 eV of this program's on average (1.0% of their mean size), and 0.04 eV at worst."], "search": "The learned potential PET-MAD relaxed 40 starts, and then 16 changes to the lowest. Another learned potential relaxed the lowest again, with more starts. DFT relaxed 3 of the proposed structures.", "reaction": "CO(g) → CO*", "its_energy_eV": {"covered": {"rev-vdW-DF2": -1.16, "r²SCAN+rVV10": -1.42, "optB88-vdW": -1.14, "RPBE": -0.37, "range": "1.05 eV, 103% of their mean size (0.28 eV without RPBE)", "signs": "agree"}, "clean": {"rev-vdW-DF2": -1.41, "r²SCAN+rVV10": -1.46, "optB88-vdW": -1.37, "RPBE": -1.02}}, "rise_from_the_clean_face_eV": {"rev-vdW-DF2": 0.26, "r²SCAN+rVV10": 0.04, "optB88-vdW": 0.23, "RPBE": 0.65, "range": "0.61 eV, 207% of their mean size (0.22 eV without RPBE)", "signs": "agree"}, "in_rev-vdW-DF2": {"bonded": "C to 3 Si; O to 1 Si", "bonded_on_the_clean_face": "C to 1 Nb", "bonds_to_the_slab_Å": {"C1–Si(l)": [1.89, 1.89], "C1–Si(s)": [2.04], "O2–Si(l)": [1.7]}, "own_bonds_Å": {"C1–O2": 1.42}, "bader_charge_e": -2.63, "bader_charges_e": {"C1": -1.34, "O2": -1.29}, "work_function_eV": {"the_layer_alone": 4.68, "with_it": 4.69}, "structure_Å": "C1 0.00 0.00 1.81; O2 -1.23 0.56 2.25; Si(s) 0.20 -0.22 -0.20; Si(l) 1.55 1.04 1.55; Si(l) 0.06 -1.89 1.68; Si(l) -2.36 0.80 1.00"}, "doubts": ["Some of these results are doubtful; see the notes after them."], "notes_on_the_results": {"doubts": ["CO* moves distant atoms of the slab or the layer by up to 0.47 Å, so its energy may include a change of the face itself."]}, "run_times": ["a search for a fragment's layers with the learned potential PET-MAD (120 atoms): 4,608 s on 16 vCPUs (AMD EPYC).", "anneals by molecular dynamics, and relaxations with a learned potential, and not DFT (108 atoms): 109 s on one shared H100.", "relaxations with a learned potential, and not DFT, 2 runs (108 to 110 atoms): 1 to 3 s each on one shared H100.", "rev-vdW-DF2 relaxation of a slab in our DFT code, 8 runs (108 to 110 atoms): 69 to 306 s each on 16 vCPUs (AMD EPYC, Intel Xeon).", "rev-vdW-DF2 single point on a slab in our DFT code, with a search for lower electronic states, 3 runs (108 to 110 atoms): 40 to 442 s each on 16 vCPUs (AMD EPYC, Intel Xeon).", "a search for a fragment's poses with the learned potential PET-MAD (110 atoms): 216 s on 16 vCPUs (AMD EPYC).", "r²SCAN+rVV10 single point on a slab in our DFT code, with a search for lower electronic states, 2 runs (108 to 110 atoms): 116 to 168 s each on 16 vCPUs (AMD EPYC).", "optB88-vdW single point on a slab in our DFT code, with a search for lower electronic states, 2 runs (108 to 110 atoms): 65 to 69 s each on 16 vCPUs (AMD EPYC).", "RPBE single point on a slab in our DFT code, with a search for lower electronic states, 2 runs (108 to 110 atoms): 37 to 65 s each on 16 vCPUs (AMD EPYC).", "rev-vdW-DF2 force constants of an adsorbate by finite differences in our DFT code (110 atoms): 613 s on 16 vCPUs (Intel Xeon)."]}